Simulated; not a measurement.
{"material": "amorphous Si₄₇H₂₉N₁₈C₆ at 2.487 g/cm³", "nominal_atomic_percent": {"C": 6.0, "H": 29.0, "N": 18.0, "Si": 47.0}, "how_its_cells_were_made": "Learned potentials (NEPs) cooled 6 melts of about 126 atoms (starting temperature 3100 to 3600 K) at 6.7 to 28 K/ps, at the stated density. Of several coolings of each, the amorphous one of lowest energy was annealed by the learned potential PET-MAD. The amorphous ones were 6 from NEP89. VASP, in r²SCAN+rVV10 without spin, then relaxed each glass's atoms at 0 K. Springs hindered gas molecules from forming while it was hot. The density is an input. So fast a quench leaves far more dangling bonds than a real film has, and the composition may really crystallise or unmix.", "remarks": ["Some of these results are doubtful; see the notes after them."], "cell": "Number 5 of 6. One cell's values scatter about the glass's.", "atoms_in_the_cell": {"C": 8, "H": 37, "N": 23, "Si": 60}, "structure": {"method": "A learned potential's quench, last relaxed in r²SCAN+rVV10 by our DFT code.", "cubic_cell_side_angstrom": 11.264, "positions_angstrom": {"C": [[10.97, 2.85, 5.67], [10.47, 6.3, 6.02], [10.66, 3.79, 9.31], [10.64, 5.29, 9.52], [7.01, 0.28, 2.39], [9.01, 2.04, 0.81], [10.02, 0.49, 8.22], [9.34, 6.89, 3.14]], "H": [[10.72, 7.31, 6.36], [11.07, 5.81, 8.66], [1.33, 0.13, 7.29], [10.04, 3.51, 8.45], [0.05, 5.53, 10.35], [0.41, 3.45, 9.09], [10.84, 1.22, 8.21], [11.0, 9.54, 3.8], [10.18, 5.73, 6.9], [0.69, 2.59, 5.29], [6.14, 0.37, 8.61], [10.33, 7.36, 3.16], [10.78, 3.9, 5.49], [0.09, 5.83, 5.6], [5.42, 10.95, 5.97], [1.06, 10.62, 3.57], [2.0, 9.93, 10.94], [7.5, 0.27, 7.48], [0.08, 9.87, 6.45], [1.19, 10.41, 1.9], [5.89, 7.65, 0.4], [10.3, 3.25, 10.18], [5.89, 5.48, 0.61], [6.3, 3.56, 5.99], [10.51, 4.97, 1.48], [9.35, 3.07, 0.92], [6.51, 1.27, 4.9], [0.12, 7.61, 4.2], [11.02, 2.71, 6.75], [6.83, 7.88, 2.82], [6.12, 0.85, 2.12], [10.68, 2.87, 3.32], [0.59, 10.16, 9.13], [6.86, 11.05, 3.35], [5.07, 1.89, 9.69], [4.81, 5.02, 9.84], [0.45, 8.38, 8.1]], "N": [[8.93, 9.41, 7.11], [8.63, 9.24, 1.4], [7.84, 4.84, 10.29], [7.88, 7.17, 5.86], [8.37, 4.7, 4.85], [11.26, 8.48, 0.5], [5.98, 6.92, 7.9], [8.57, 7.12, 8.67], [6.86, 9.22, 9.13], [8.53, 2.4, 3.75], [0.58, 1.9, 1.35], [7.41, 0.13, 10.88], [9.78, 0.21, 5.28], [6.41, 2.92, 0.22], [9.85, 0.28, 2.56], [10.93, 11.12, 11.19], [8.52, 9.39, 4.19], [9.11, 6.82, 0.23], [9.48, 9.32, 9.93], [7.84, 2.3, 9.2], [7.86, 4.8, 7.59], [8.48, 2.36, 6.51], [7.99, 4.71, 1.91]], "Si": [[5.55, 8.55, 8.2], [1.57, 7.48, 4.3], [4.26, 10.39, 10.76], [8.48, 1.33, 2.45], [2.37, 5.41, 5.01], [6.33, 10.71, 9.75], [4.73, 5.88, 7.32], [1.6, 5.1, 0.95], [7.67, 1.83, 10.87], [7.75, 3.93, 3.45], [3.8, 0.76, 1.04], [2.59, 7.85, 2.29], [1.54, 4.57, 7.03], [9.46, 1.91, 5.18], [7.24, 3.91, 8.98], [0.76, 2.39, 3.0], [7.74, 3.85, 6.21], [2.27, 11.25, 6.15], [8.4, 1.35, 7.9], [4.67, 2.76, 0.38], [8.48, 8.81, 8.68], [2.63, 6.17, 8.22], [3.76, 6.17, 1.2], [5.52, 9.0, 0.87], [9.86, 10.46, 3.89], [1.89, 8.27, 7.78], [7.33, 10.35, 1.03], [9.59, 8.48, 0.19], [0.82, 9.99, 0.55], [4.63, 8.17, 4.79], [7.95, 8.91, 5.76], [1.26, 7.3, 0.53], [5.49, 3.95, 3.9], [2.96, 3.06, 7.99], [1.88, 1.47, 9.34], [3.87, 0.31, 3.3], [9.02, 6.04, 9.95], [4.01, 1.36, 6.72], [8.25, 8.33, 2.85], [10.54, 10.64, 9.61], [4.18, 0.91, 8.99], [5.82, 9.53, 6.14], [3.07, 6.88, 10.38], [7.0, 4.53, 0.5], [1.95, 1.85, 0.35], [10.11, 10.62, 6.76], [4.11, 4.1, 2.14], [5.12, 1.76, 4.71], [9.02, 6.28, 4.9], [3.52, 8.83, 9.29], [1.7, 0.58, 4.05], [2.73, 3.71, 10.59], [2.58, 8.95, 5.71], [4.29, 9.31, 2.81], [4.97, 4.08, 8.67], [4.64, 5.83, 5.03], [2.03, 4.22, 3.06], [9.3, 5.82, 1.66], [10.46, 0.96, 1.08], [7.57, 6.49, 7.45]]}}, "density": {"method": "It's an input.", "g_per_cm3": 2.49}, "pressure": {"method": "The static pressure at that density, in r²SCAN+rVV10 by our DFT code.", "known_error": "It was within 1.5 GPa of VASP's in 19 films. It depends on the quench, and isn't a prediction of a deposited film's stress.", "gpa": 9.4}, "thermal_conductivity": {"method": "Calculated by the harmonic theory of Allen and Feldman, in r²SCAN+rVV10 without spin, by our plane-wave PAW DFT code. That relaxed the cell's atoms again at its volume, to 0.003 eV/Å, and found its force constants by perturbation theory, at 500 eV and the k-point (¼, ¼, ¼). They were interpolated to 4×4×4 wavevectors. The long-ranged forces of the Born charges are left out in this cell, and the levels there are smeared by 0.05 eV. A mode's diffusivity sums its couplings to the others by the heat flux, and we gave that sum's delta function a Gaussian's standard deviation of 1.4 meV, which is four spacings of the lower half of the modes. The modes have Bose–Einstein statistics, and the structure is frozen at every temperature. Anharmonicity, the long free paths of sound waves, any electrons' heat and a film's interfaces are left out.", "known_error": "It failed its check, and can read far too low. For 17 films of silicon nitride, silicon and carbon at room temperature, it gave a median 0.7 of the measured value, and 0.4 to 1.0 for eight in ten. It told them apart no better than one constant does. Hydrogenated silicon came out at a third of the measured value, and a bulk diamond-like carbon at under a tenth. Three carbon films read 0.8 to 1.5 at room temperature, and 0.4 to 0.9 at 100 K.", "at_300_k_w_per_m_k": 0.866, "along_x_y_and_z_at_300_k_w_per_m_k": [0.548, 0.938, 1.11], "by_temperature_w_per_m_k": {"100 K": 0.429, "150 K": 0.606, "200 K": 0.726, "250 K": 0.808, "300 K": 0.866, "400 K": 0.938, "500 K": 0.98, "600 K": 1.01}, "notes_on_the_results": {"cautions": ["Its response to a field was very uneven, or off by over 10% by the program's estimate, so it was run again without the field."]}}, "notes_on_the_results": {"remarks": ["The cells together hold free molecules, which a real film might lose: 2 CH4."]}, "run_times": ["r²SCAN+rVV10 relaxation, perturbation theory with a field and Allen–Feldman sums in our DFT code (128 atoms): 864 s on 16 vCPUs (AMD EPYC).", "r²SCAN+rVV10 relaxation, perturbation theory and Allen–Feldman sums in our DFT code (128 atoms): 733 s on 16 vCPUs (AMD EPYC)."]}